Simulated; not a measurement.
{"formula": "Cu4CdZnSn2S8", "space_group": "P-42m", "property": "point defect", "of": {"defect": "Al on Zn's site"}, "method": {"name": "r²SCAN supercell at one k-point, searched from several starting structures in PBEsol, corrected for its size, and set against HSE06's band edges", "program": "VASP 6.6.1, with our DFT code for the band edges and the permittivity, and pydefect 0.10.1 for the correction"}, "notes": ["Only the nearest neighbours are listed, so longer bonds may be left out.", "The remaining notes are on the crystal's structure and ground state.", "r²SCAN puts Cu's and Ag's filled d levels too high, so such a compound's gap is typically 0.6 to 1.1 eV too narrow, and can close."], "caution": "Some of these results are doubtful; see the notes after them.", "structure": {"cell": {"a": 5.488, "c": 10.894}, "sites": [["Cu", "4m", 0, 0.5, 0.256], ["Cd", "1a", 0, 0, 0], ["Zn", "1b", 0.5, 0.5, 0.5], ["Sn", "1c", 0, 0, 0.5], ["Sn", "1d", 0.5, 0.5, 0], ["S", "4n", 0.2569, 0.2569, 0.142], ["S", "4n", 0.2558, 0.2558, 0.6303]], "relaxed_in": "r²SCAN", "starting_structure": "a calculated one from the Materials Project"}, "values": {"host_band_gap_eV": 1.14, "stable_charges": [1, 0], "transition_levels": [{"charges": "+1/0", "above_valence_band_eV": 1.12, "below_conduction_band_eV": 0.01, "kind": "shallow donor"}], "formation_energy_with_fermi_level_at_valence_band_top_eV": {"+1": -0.14, "0": 0.98}, "formation_energy_with_fermi_level_in_mid_gap_eV": 0.43, "growth_for_these_energies": {"favours_the_defect": "most", "chemical_potentials_from_elements_at_0_K_eV": {"Al": -2.5, "Zn": -1.42}, "in_equilibrium_with": ["the phases into which the crystal would decompose, in its place", "solid SnS from the Materials Project", "solid ZnS from the Materials Project", "solid Cu₃SnS₄ from Alexandria", "solid CuAlS₂ from the Materials Project"]}}, "ground_state": {"method": "r²SCAN", "program": "our DFT code", "energy_above_hull_meV_per_atom": 10, "magnetic_order": "none"}, "notes_on_the_results": {"notes": ["Charges from +1 to −1 were calculated, in a supercell of 64 atoms whose images lie 11.0 Å apart. There, at one mean-value k-point, away from Γ, VASP relaxed ten defect structures with PBEsol, and then, with r²SCAN, the best at each charge that the defect held. A relaxation stops, often at its first step in the second functional, once it is predicted to gain under 4 meV more in the first or 8 meV in the second, and that gain is counted. One that runs out of steps may have up to 50 meV left. The size correction (after Kumagai and Oba) uses a static permittivity of 11.0 to 11.5 by axis, from our DFT code's perturbation theory with r²SCAN. That functional gives this crystal a direct gap of only 0.31 eV, so the permittivity is a rough one, from a coarse k-mesh that avoids the points of high symmetry.", "Aligned by the mean electrostatic potential, HSE06's valence-band top lies 0.68 eV below r²SCAN's, and its conduction-band bottom 0.12 eV above r²SCAN's, whose gap is 0.33 eV with the supercell's settings. These values leave out spin–orbit coupling, which narrows the ground state's gap by 0.02 eV. Unless it is said below, a deep level stays put while those edges move, so its depth changes by that edge's shift.", "The level (+1/0) is shallow: no deeper state of its electron was found by a search that began in PBEsol, and a hydrogen-like model with a calculated band mass of 0.13 free-electron masses binds it by roughly 0.014 eV.", "At a charge of +1, it has 4 S at 2.32 Å, where Zn had 4 S at 2.37 Å.", "These energies put the crystal 10 meV per atom above its competing phases of other formulas, which is within the functional's error, so it is taken as level with them, which narrows the chemical potentials' range or fixes them.", "At a charge of −1 the extra electrons spread widely from each of the search's usual starting structures that settled in PBEsol, whose conduction band lies too low. So three distorted starting structures were relaxed again at a k-point where that band lies 0.30 eV higher. None gave a settled structure with those electrons localised in the gap. A DX centre isn't ruled out.", "With the Fermi level at the valence-band top, the formation energy is 2.91 eV at a charge of −1. By these runs that charge is never stable, and in a larger cell the defect may not keep it.", "With the Fermi level less than 0.14 eV above the valence-band top its energy is below zero, so it would form until it had pushed the Fermi level back."], "on_the_method": {"known_error": "Twenty donors' levels were 0.15 eV from measured ones on average, but the seven deeper than 0.1 eV were 0.4 off and the worst 1.4; formation energies were 0.5 eV off for Schottky and Frenkel pairs, nearly all in halides, and a like calculation of neutral oxygen vacancies was 0.8 eV off."}}, "run_times": {"this_property": ["Our DFT code, r²SCAN single point (16 atoms, 36 k-points): 11 s on 4 vCPUs (Intel Xeon).", "Our DFT code, HSE06 single point with band energies (16 atoms, 75 k-points, bands at 4 k-points): 4.2 min on 16 vCPUs (Intel Xeon).", "Our DFT code, r²SCAN single point with band energies (16 atoms, 64 k-points, bands at 4 k-points): 12 s on 4 vCPUs (Intel Xeon).", "Our DFT code, r²SCAN DFPT permittivity and Born charges with their ground state (16 atoms, 32 k-points): 3.0 min on 16 vCPUs (Intel Xeon).", "Our DFT code, r²SCAN DFPT Γ-point phonons with their ground state (16 atoms, 32 k-points): 17 min on 16 vCPUs (Intel Xeon).", "pydefect, finite-size charge corrections, 9 runs: 3 to 4 s each on 4 vCPUs (AMD EPYC), summing to 28 s.", "Its runs, timed or not, include those on the perfect crystal, and any on an element, but not those behind its hull of competing phases."]}}